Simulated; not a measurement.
{"formula": "AgInGeSe4", "space_group": "I-4", "property": "Seebeck coefficient against doping and temperature", "of": {"carriers": "holes"}, "method": {"name": "Boltzmann equation at a constant relaxation time, on HSE06's bands with spin–orbit coupling, as our own script fitted them to its levels and r²SCAN's", "program": "The DFT code and BoltzTraP2 26.3.1", "known_error": "In our only tests with gaps over 1 eV in r²SCAN, on three oxides and TiCoSb, whose gaps reach 2.2 eV, it fell short of all 14 measured coefficients, typically by a third."}, "notes": ["BoltzTraP2 interpolated the bands from 262 k-points that symmetry leaves distinct, and misses further points near the edges by about 2 meV.", "Each mass is that of one parabolic band with as many holes and the same conductivity or Seebeck coefficient.", "The values without an axis are for grains of all orientations side by side.", "While one sign of carrier conducts, the coefficient depends on how the relaxation time changes with energy, and not on its length. The second set of values has scattering in proportion to the density of states, which in doped crystals missed measurements by more, nearly always falling short, and sometimes had the wrong sign.", "Doping only moves the Fermi level in the static crystal's bands, which is crude at 10²¹ per cm³. Phonon drag and polarons are left out, and whether the crystal can be so doped or so heated isn't calculated.", "The remaining notes are on the crystal's structure and ground state.", "r²SCAN+rVV10 puts Cu's and Ag's filled d levels too high, so such a compound's gap is typically 0.6 to 1.1 eV too narrow, and can close."], "structure": {"cell": {"a": 5.772, "c": 10.904}, "sites": [["Ag", "2a", 0, 0, 0], ["In", "2c", 0, 0.5, 0.25], ["Ge", "2b", 0, 0, 0.5], ["Se", "8g", 0.2012, 0.2572, 0.6324]], "relaxed_in": "r²SCAN+rVV10", "starting_structure": "a calculated one from the Materials Project"}, "values": {"net_doping_per_cm3": [1e+18, 1e+19, 1e+20, 1e+21], "seebeck_coefficient_microvolt_per_K": {"300 K": [538, 342, 168, 68], "600 K": [661, 463, 274, 122], "900 K": [730, 532, 337, 160]}, "seebeck_coefficient_with_scattering_by_density_of_states_microvolt_per_K": {"300 K": [464, 270, 99, 12], "600 K": [568, 370, 181, 38], "900 K": [636, 438, 244, 77]}, "seebeck_coefficient_by_axis_microvolt_per_K": {"a": {"300 K": [534, 339, 166, 67], "600 K": [658, 461, 272, 121], "900 K": [729, 531, 336, 160]}, "c": {"300 K": [545, 349, 172, 69], "600 K": [665, 468, 277, 123], "900 K": [732, 534, 338, 160]}}, "conductivity_over_relaxation_time_1e18_per_ohm_m_s": {"300 K": [0.035, 0.35, 3.3, 26], "600 K": [0.029, 0.29, 2.8, 23], "900 K": [0.023, 0.23, 2.2, 19]}, "conductivity_over_relaxation_time_by_axis_1e18_per_ohm_m_s": {"a": {"300 K": [0.036, 0.36, 3.4, 26], "600 K": [0.029, 0.29, 2.8, 22], "900 K": [0.023, 0.23, 2.2, 18]}, "c": {"300 K": [0.033, 0.33, 3.2, 27], "600 K": [0.029, 0.29, 2.8, 23], "900 K": [0.023, 0.23, 2.2, 19]}}, "fermi_level_below_the_valence_band_top_eV": {"300 K": [-0.09, -0.03, 0.04, 0.19], "600 K": [-0.26, -0.14, -0.01, 0.16], "900 K": [-0.46, -0.28, -0.1, 0.12]}, "conductivity_mass_in_electron_masses": {"300 K": [0.8, 0.81, 0.85, 1.1], "600 K": [0.97, 0.97, 1.0, 1.2], "900 K": [1.2, 1.2, 1.3, 1.5]}, "seebeck_mass_in_electron_masses": {"300 K": [1.4, 1.4, 1.6, 2.3], "600 K": [1.8, 1.8, 1.9, 2.3], "900 K": [2.1, 2.1, 2.1, 2.2]}, "highest_power_factor_over_relaxation_time_1e10_W_per_m_K2_s": {"300 K": 12, "600 K": 34, "900 K": 48}, "doping_at_that_power_factor_per_cm3": {"300 K": 8e+20, "600 K": 8e+20, "900 K": 9e+20}, "seebeck_coefficient_at_that_power_factor_microvolt_per_K": {"300 K": 76, "600 K": 134, "900 K": 166}, "with_a_coefficient_of_at_least_100_microvolt_per_K": {"highest_power_factor_over_relaxation_time_1e10_W_per_m_K2_s": {"300 K": 12}, "doping_at_that_power_factor_per_cm3": {"300 K": 4e+20}, "seebeck_coefficient_at_that_power_factor_microvolt_per_K": {"300 K": 100}}, "gap_of_these_bands_eV": 1.76}, "ground_state": {"method": "r²SCAN+rVV10", "program": "dft", "energy_above_hull_meV_per_atom": 0, "magnetic_order": "none"}, "notes_on_the_results": {"notes": ["The bands are r²SCAN's, corrected by a fit to HSE06's own levels at 36 k-points. Near the edges the fit misses a point that is left out of it by about 3 meV, on average.", "The bands have a gap of 1.76 eV, against a gap of 1.30 eV in r²SCAN with spin–orbit coupling.", "Within 0.3 eV of their top, the valence bands have maxima at Γ (one valley, shared by 2 bands).", "The highest power factor is sought among the dopings of 10¹⁷ to 10²¹ per cm³ that give the coefficient the carriers' own sign, and leave the Fermi level within 0.5 eV of the gap. At 300 K its coefficient is under 100 μV/K in size, so the carriers' own conduction of heat would leave a poor thermoelectric."]}, "run_times": {"this_property": ["r²SCAN single point, 2 runs (7 atoms): 7 s (4×4×4 k-mesh) and 16 s (200 k-points) on 4 vCPUs (AMD EPYC).", "r²SCAN single point with band energies, 2 runs (7 atoms, 4×4×4 k-mesh): 11 s (bands at 18 k-points) and 15 s (bands at 62 k-points) on 4 vCPUs (AMD EPYC).", "r²SCAN+SOC single point with band energies, 6 runs (7 atoms, 4×4×4 k-mesh): from 10 s (bands at 16 k-points) to 51 s (bands at 127 k-points) on 16 vCPUs, summing to 2.5 min.", "r²SCAN+SOC single point with band energies, 2 runs (7 atoms, 4×4×4 k-mesh, bands at 6 k-points): 22 to 23 s each on 4 vCPUs (AMD EPYC).", "Gaussian-process model of a hybrid's correction to the bands, 3 runs: 1 to 2 s each on 4 vCPUs (AMD EPYC), summing to 5 s.", "HSE06+SOC single point with band energies, 2 runs (7 atoms, 3×3×3 k-mesh, light settings): 82 s (bands at 12 k-points) and 2.3 min (bands at 18 k-points) on 16 vCPUs (AMD EPYC).", "BoltzTraP2, band interpolation and Boltzmann transport (7 atoms, 12 bands, 262 irreducible k-points): 16 s on 4 vCPUs (AMD EPYC).", "BoltzTraP2, band interpolation and search for valleys (7 atoms, 12 bands, 262 irreducible k-points): 14 s on 4 vCPUs (AMD EPYC).", "Together these used 1.8 vCPU-hours."]}}